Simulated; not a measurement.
{"formula": "CsLiSO4", "space_group": "Pnma", "property": "relaxed structure and ground state", "method": {"name": "r²SCAN", "program": "VASP 6.6.1", "in_general": "The crystal is relaxed with density functional theory in VASP, a plane-wave PAW code, using r²SCAN, a meta-GGA functional, with spin. DFT starts from a learned potential's guess (PET-MAD or PET-OMat) where that lies near the starting structure, and from the starting structure too where the guess goes far. A few collinear magnetic orders are tried wherever a moment survives, and the relaxation keeps the starting symmetry unless such an order lowers it. All this is at 0 K, for perfectly ordered crystals, without zero-point energy, spin–orbit coupling, a Hubbard U or long-range dispersion forces. VASP gives the energies, forces and stresses, and our own optimiser moves the atoms and the cell, with the stress corrected for the finite cutoff."}, "values": {"volume_Å3_per_atom": 16.15, "density_g_per_cm3": 3.46, "formation_energy_eV_per_atom": -2.058, "cohesive_energy_eV_per_atom": 4.4, "band_gap_eV": 6.1, "least_direct_gap_eV": 6.1, "magnetic_order": "none"}, "structure": {"cell": {"a": 8.664, "b": 5.456, "c": 9.568}, "sites": [["Cs", "4c", 0.0033, 0.25, 0.2185], ["Li", "4c", 0.3205, 0.25, 0.9172], ["S", "4c", 0.209, 0.25, 0.58], ["O", "4c", 0.0394, 0.25, 0.5787], ["O", "4c", 0.2653, 0.25, 0.7255], ["O", "8d", 0.2317, 0.5294, 0.0075]], "relaxed_in": "r²SCAN", "starting_structure": "a measured one from the Crystallography Open Database", "before_relaxation": {"space_group": "Pnma", "cell": {"a": 8.82, "b": 5.456, "c": 9.456}, "sites": [["Cs", "4c", 0.0015, 0.25, 0.2157], ["Li", "4c", 0.331, 0.25, 0.916], ["S", "4c", 0.204, 0.25, 0.5831], ["O", "4c", 0.0412, 0.25, 0.594], ["O", "4c", 0.2632, 0.25, 0.726], ["O", "8d", 0.2391, 0.5325, 0.0101]]}}, "measured": ["Measured at an unlisted temperature: a = 8.820 Å, b = 5.456 Å and c = 9.456 Å (Doklady Akademii Nauk SSSR 247, 1384, 1979; COD 1530212). The relaxed volume is 0.6% smaller. In the measured cell, the relaxed fractional coordinates put every atom within 0.15 Å of its measured place."], "notes_on_the_results": {"notes": ["Relaxed CsLiSO₄: space group Pnma, 28 atoms in the primitive cell, 16.15 Å³ per atom, 3.46 g/cm³", "Neighbours: Cs has 11 O at 3.20 to 3.63 Å [4 more O at 3.79 to 3.84 Å]. Li has 4 O (2 at 1.90 and 2 at 1.91 Å) [LiO₄ tetrahedron, angles 106 to 113°]. S has 4 O (2 at 1.47 and 2 at 1.48 Å). O1 has 1 S at 1.47 Å, 1 Li at 1.90 Å and 3 Cs (2 at 3.37 and 1 at 3.46 Å). O2 has 1 S at 1.47 Å, 1 Li at 1.90 Å and 4 Cs (2 at 3.39 and 2 at 3.63 Å). O3 has 1 S at 1.48 Å, 1 Li at 1.91 Å and 2 Cs at 3.20 and 3.21 Å. The shortest Cs–Li distance is 3.66 Å and Cs–S 3.81 Å.", "DFT ends in this structure both from the starting structure and from a learned potential's guess.", "Formation energy: −2.058 eV per atom, from bcc Cs (space group Im-3m), bcc Li (space group Im-3m), orthorhombic S₈ (space group Fddd) and O₂ molecules.", "Magnetism: no moments survive from a start with parallel spins.", "Band gap (r²SCAN): 6.10 eV, direct, at Γ."]}, "run_times": {"this_calculation": ["The learned potential PET-MAD, first guess at the structure, which DFT may not use (28 atoms): 19 s on 4 vCPUs (Intel Xeon).", "VASP, r²SCAN single point, 2 runs (28 atoms, 12 k-points, spin-polarised, light settings): 3.5 to 4.1 min each on 4 vCPUs (AMD EPYC).", "VASP, r²SCAN single point (28 atoms, 54 k-points): 4.7 min on 16 vCPUs (AMD EPYC).", "The learned potential PET-OMat, finite-difference Hessian to precondition DFT's relaxation, 2 runs (28 atoms): 11 to 12 s each on 4 vCPUs (AMD EPYC).", "VASP, r²SCAN relaxation, 2 runs (28 atoms, 12 k-points, 5 steps): 11 to 14 min each on 16 vCPUs (AMD EPYC).", "VASP, r²SCAN single point with band energies (28 atoms, 24 k-points, bands at 39 k-points): 8.8 min on 16 vCPUs (AMD EPYC).", "Together these used 11 vCPU-hours."]}}